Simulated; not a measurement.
{"formula": "EuGaN", "space_group": "P4/nmm", "property": "band gap", "method": {"name": "HSE06, without phonons or spin–orbit coupling", "program": "dft", "known_error": "In our tests HSE06 left no gap in two magnets that are measured to have one of about 1 eV or more."}, "notes": ["The calculation keeps the crystal's symmetry, so it could miss a gap that needs orbitals or charges to order, or atoms to pair.", "The remaining notes are on the crystal's structure and ground state.", "r²SCAN puts Eu's filled 4f levels too high, which narrows the gap of a compound of divalent Eu or closes it, and its volume can be 5% too small. It also binds trivalent Eu too weakly, by about 0.6 eV for each Eu atom beyond its usual error, in our test against measurement.", "r²SCAN can choose the wrong magnetic order in a metal."], "caution": "The crystal's structure or ground state is in some doubt; see the notes after the results.", "structure": {"origin_choice": 2, "cell": {"a": 3.69, "c": 7.445}, "sites": [["Eu", "2c", 0.25, 0.25, 0.1602], ["Ga", "2c", 0.25, 0.25, 0.5739], ["N", "2c", 0.25, 0.25, 0.8308]], "relaxed_in": "r²SCAN", "starting_structure": "a calculated one, made by putting other elements into a structure from the Materials Project or the Crystallography Open Database and relaxing it with the learned potential PET-OMat"}, "values": {"band_gap_eV": 0.0}, "ground_state": {"method": "r²SCAN", "program": "dft", "energy_above_hull_meV_per_atom": 0, "band_gap_eV": 0.0, "magnetic_order": "antiferromagnetic", "kind_of_order_is_decided_in_this_method": false}, "notes_on_the_results": {"notes": ["The remaining notes are on the crystal's structure and ground state.", "The magnetic order is undecided, since the lowest states are too close to rank with confidence."]}, "run_times": {"this_property": ["HSE06 single point with band energies, 2 runs (12 atoms, 98 k-points, bands at 6 k-points, spin-polarised): 9.6 to 13 min each on 16 vCPUs (Intel Xeon).", "PBEsol+U single point (12 atoms, 16 k-points, spin-polarised): 12 s on 4 vCPUs (Intel Xeon).", "PBEsol+U search for the lowest filling of the orbitals (12 atoms, 16 k-points, spin-polarised, light settings): 30 s on 4 vCPUs (Intel Xeon).", "PBEsol+U single point (12 atoms, 16 k-points, spin-polarised): 6 s on 4 vCPUs (Intel Xeon).", "Together these used 6.2 vCPU-hours."]}}